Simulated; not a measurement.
{"formula": "C15H18N2O2S", "space_group": "P-1", "property": "point defect", "of": {"defect": "O vacancy", "site": ["O", "2i", 0.3694, 0.4019, 0.7136]}, "method": {"name": "HSE06 supercell at one k-point, with the atoms held where r²SCAN+rVV10 left them after a search in PBEsol, and corrected for its size", "program": "VASP 6.6.1, with our DFT code for the band gap and the permittivities, and pydefect 0.10.1 for the correction", "known_error": "Seven anion vacancies' levels were 0.5 eV from measured ones on average."}, "notes": ["The remaining notes are on the crystal's structure and ground state.", "In a crystal of molecules, the gap in r²SCAN+rVV10 was typically 35 to 45% narrower than by G₀W₀ in our tests."], "caution": "Some of these results are doubtful; see the notes after them.", "structure": {"cell": {"a": 7.909, "b": 7.891, "c": 11.789, "alpha": 86.65, "beta": 80.67, "gamma": 66.58}, "sites": [["C", "2i", 0.0457, 0.2266, 0.0033], ["C", "2i", 0.0592, 0.3771, 0.8206], ["C", "2i", 0.1328, 0.5776, 0.1768], ["C", "2i", 0.1504, 0.2792, 0.912], ["C", "2i", 0.1424, 0.7343, 0.9929], ["C", "2i", 0.1719, 0.9429, 0.3199], ["C", "2i", 0.2175, 0.1887, 0.5674], ["C", "2i", 0.2242, 0.9666, 0.4317], ["C", "2i", 0.2282, 0.6365, 0.084], ["C", "2i", 0.2451, 0.4647, 0.2663], ["C", "2i", 0.2509, 0.7889, 0.8921], ["C", "2i", 0.3229, 0.0396, 0.6331], ["C", "2i", 0.3234, 0.8221, 0.4966], ["C", "2i", 0.3517, 0.2295, 0.9217], ["C", "2i", 0.3714, 0.861, 0.5982], ["H", "2i", 0.0208, -0.0074, 0.3245], ["H", "2i", 0.1147, 0.152, 0.0742], ["H", "2i", 0.0883, 0.2473, 0.4234], ["H", "2i", 0.1723, 0.4987, 0.354], ["H", "2i", 0.1607, 0.907, 0.8477], ["H", "2i", 0.2368, 0.7983, 0.2948], ["H", "2i", 0.2174, 0.0242, 0.2531], ["H", "2i", 0.2797, 0.3178, 0.2527], ["H", "2i", 0.3172, 0.6748, 0.8302], ["H", "2i", 0.3642, 0.0694, 0.71], ["H", "2i", 0.3662, 0.682, 0.4672], ["H", "2i", 0.3754, 0.603, 0.0832], ["H", "2i", 0.3752, 0.4849, 0.2582], ["H", "2i", 0.3602, 0.8228, 0.9184], ["H", "2i", 0.3804, 0.1602, 1.0034], ["H", "2i", 0.3829, 0.3522, 0.9188], ["H", "2i", 0.4485, 0.1394, 0.8523], ["H", "2i", 0.4498, 0.7474, 0.6496], ["O", "2i", 0.0696, 0.653, 0.6915], ["O", "2i", 0.3694, 0.4019, 0.7136], ["N", "2i", 0.1531, 0.3699, 0.5864], ["N", "2i", 0.1719, 0.1418, 0.4698], ["S", "2i", 0.1762, 0.4552, 0.6992]], "relaxed_in": "r²SCAN+rVV10", "starting_structure": "a measured one from the Crystallography Open Database"}, "values": {"host_band_gap_eV": 3.95, "stable_charges": [1, 0], "transition_levels": [{"charges": "+1/0", "above_valence_band_eV": 0.29, "below_conduction_band_eV": 3.66}]}, "ground_state": {"method": "r²SCAN+rVV10", "program": "our DFT code", "energy_above_hull_meV_per_atom": 171, "magnetic_order": "none"}, "notes_on_the_results": {"notes": ["Charges from +2 to −2 were calculated, in a supercell of 152 atoms whose images lie 8.7 Å apart. There, at one mean-value k-point, away from Γ, VASP relaxed nine defect structures with PBEsol, and then, with r²SCAN+rVV10, the best at each charge that the defect held. A relaxation stops, often at its first step in the second functional, once it is predicted to gain under 4 meV more in the first or 8 meV in the second, and that gain is counted. One that runs out of steps may have up to 50 meV left. The size correction (after Kumagai and Oba) uses a static permittivity of 3.2 to 3.7 by axis. Of two sites it is on the one that is lowest at a charge of 0, by 0.15 eV in PBEsol. Its other charges were started only there, and on another site its levels may differ.", "VASP then ran HSE06 on two of the defect's structures and on the perfect cell, with the atoms held. Those are the states that were stable in r²SCAN or might become so, and the hybrid hasn't tested any other charge. The valence-band top is the perfect cell's highest level, moved by r²SCAN's step from its k-point to the true top, and the gap of 3.9 eV is HSE06's by our DFT code.", "As the Fermi level rises through the gap, the defect's charge goes from +1 to 0. (+1/0) lies 0.29 eV above the valence-band top and 3.66 eV below the conduction-band bottom. No negative state was found to be stable in the gap.", "Counting from the valence-band top, the study from r²SCAN+rVV10's energies, in the same gap, has (+1/0) at 0.34 eV.", "At a charge of 0, its nearest S (at first 1.45 Å away) moves about 0.05 Å inwards. At a charge of +1, with one unpaired electron and 32% of the atoms' spin on one N, its nearest S (at first 1.45 Å away) moves about 0.05 Å outwards.", "At a charge of 0, HSE06 leaves a force of 0.8 eV/Å, net of any in the perfect cell, on an atom, so that state might gain up to some tenths of an eV by relaxing.", "In the study in r²SCAN, the last hole at a charge of +1 is bound hardly more deeply, if at all, than one that traps itself in the perfect crystal, which gains perhaps 0.23 eV with its self-interaction avoided. So it may belong or pass to the host, and that charge may not be stable. HSE06 often makes so wide a gap too narrow, by a few tenths of an eV or, in the widest, by over 2 eV, so levels may lie further from one edge or both than is given, and one just inside the true gap may be missed."]}, "run_times": {"this_property": ["Our DFT code, r²SCAN single point, 2 runs (76 atoms): 17 s (18 k-points) and 33 s (75 k-points) on 16 vCPUs (Intel Xeon).", "Our DFT code, r²SCAN single point with band energies, 3 runs (76 atoms): from 13 s (18 k-points, bands at 45 k-points) to 30 s (18 k-points, bands at 96 k-points) on 16 vCPUs, summing to 67 s.", "Our DFT code, HSE06 single point with band energies (76 atoms, 12 k-points, bands at 1 k-point): 4.8 min on 32 vCPUs (Intel Xeon).", "Our DFT code, r²SCAN DFPT Γ-point phonons, permittivity and Born charges with their ground state (76 atoms, 18 k-points, further k-points of its own for the field's response): 4.6 min on 16 vCPUs (AMD EPYC).", "pydefect, finite-size charge corrections, 10 runs: 2 to 5 s each on 4 vCPUs, summing to 26 s.", "Its runs, timed or not, include those on the perfect crystal, and the semilocal search for the defect's structures."]}}